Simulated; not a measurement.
{"formula": "ZnBe3O4", "space_group": "I-42m", "property": "Raman spectrum", "method": {"name": "harmonic modes at Γ, from force constants, Born charges and Raman tensors by perturbation theory in r²SCAN, with Placzek's formula for a powder's areas at 532 nm and 300 K, off resonance", "program": "The DFT code, with our own scripts for the modes, their symmetries and their areas", "known_error": "In our tests on 40 insulators, half of 110 measured Raman lines were met within 1.4%, and nine in ten within 7%; the line of largest area was the one that is measured strongest in 8 of 10 crystals (whose spectra we took from memory), and no efficiency was set against a measured one."}, "notes": ["Strongest means of largest area. Widths aren't calculated, and a narrow line may stand taller.", "Only a few kinds of bond are examined in naming a mode's motion, so it may also stretch others.", "Stability away from Γ wasn't calculated.", "The remaining notes are on the crystal's structure and ground state.", "The gap in r²SCAN is typically 20 to 30% too narrow, by our tests."], "structure": {"cell": {"a": 4.021, "c": 7.839}, "sites": [["Zn", "2a", 0, 0, 0], ["Be", "2b", 0, 0, 0.5], ["Be", "4d", 0, 0.5, 0.25], ["O", "8i", 0.2209, 0.2209, 0.3631]], "relaxed_in": "r²SCAN", "starting_structure": "a calculated one from the Materials Project"}, "values": {"lines_allowed_by_symmetry": 14, "strongest_line_cm-1": 662, "strongest_line_percent_of_area": 50, "strongest_line_efficiency_1e-9_per_cm_per_sr": 23, "total_efficiency_1e-9_per_cm_per_sr": 47, "lines": [{"frequency_cm-1": 254, "symmetry": "E", "area_percent_of_strongest": 3, "kinetic_energy_and_motion": "Zn 48%, O 39%"}, {"frequency_cm-1": 263, "symmetry": "B2", "area_percent_of_strongest": "<1", "kinetic_energy_and_motion": "Zn 54%, O 31%"}, {"frequency_cm-1": 529, "symmetry": "E", "area_percent_of_strongest": "<1", "kinetic_energy_and_motion": "O 86%"}, {"frequency_cm-1": 529, "symmetry": "B1", "area_percent_of_strongest": 7, "kinetic_energy_and_motion": "O 96%"}, {"frequency_cm-1": 564, "symmetry": "E", "area_percent_of_strongest": 7, "kinetic_energy_and_motion": "O 86%"}, {"frequency_cm-1": 573, "symmetry": "B1", "area_percent_of_strongest": 2, "kinetic_energy_and_motion": "Be 96%; stretches Be–O"}, {"frequency_cm-1": 588, "symmetry": "E", "area_percent_of_strongest": 21, "kinetic_energy_and_motion": "Be 73%, O 26%; stretches Be–O"}, {"frequency_cm-1": 646, "symmetry": "B2", "area_percent_of_strongest": 8, "kinetic_energy_and_motion": "Be 52%, O 47%; stretches Be–O"}, {"frequency_cm-1": 649, "symmetry": "A1", "area_percent_of_strongest": 32, "kinetic_energy_and_motion": "O 100%"}, {"frequency_cm-1": 662, "symmetry": "A1", "area_percent_of_strongest": 100, "kinetic_energy_and_motion": "O 100%"}, {"frequency_cm-1": 664, "symmetry": "E", "area_percent_of_strongest": 9, "kinetic_energy_and_motion": "Be 88%; stretches Be–O"}, {"frequency_cm-1": 714, "symmetry": "B2", "area_percent_of_strongest": 3, "kinetic_energy_and_motion": "O 79%, Be 18%; stretches Be–O"}, {"frequency_cm-1": 734, "symmetry": "E", "area_percent_of_strongest": 4, "kinetic_energy_and_motion": "Be 90%; stretches Be–O"}, {"frequency_cm-1": 798, "symmetry": "B2", "area_percent_of_strongest": "<1", "kinetic_energy_and_motion": "Be 98%; stretches Be–O"}], "optical_modes_by_where_symmetry_allows_them": {"Raman": "2A1 + 2B1", "Raman and infrared": "4B2 + 6E", "neither Raman nor infrared": "A2"}, "mean_electronic_permittivity": 3.25}, "ground_state": {"method": "r²SCAN", "program": "dft", "energy_above_hull_meV_per_atom": 83, "magnetic_order": "none"}, "notes_on_the_results": {"notes": ["In the vibration at 662 cm⁻¹, with the largest move of an atom taken as 0.1 Å, the first-order changes of length include −0.02 to +0.04 Å for Be–O (1.65 to 1.68 Å long, and changing most at 1.68) and −0.09 Å for Zn–O (1.92 Å long).", "For the three strongest lines, the sites with at least 15% of the kinetic energy are: O (100%) in the A1 line at 662 cm⁻¹; O (100%) in the A1 line at 649 cm⁻¹; Be2 (67%) and O (26%) in the E line at 588 cm⁻¹. An element's sites are numbered in the structure's order.", "Polar modes are given at their transverse frequencies, with only the Raman area that is scattered within about 15 cm⁻¹ of those. Their longitudinal and oblique waves scatter at other frequencies, up to 973 cm⁻¹, and are left out of the lines, the total and the shares."]}, "run_times": {"this_property": ["r²SCAN DFPT Γ-point phonons, permittivity and Born charges with their ground state (8 atoms, 128 k-points, further k-points of its own for the field's response): 22 s on 4 vCPUs (AMD EPYC).", "r²SCAN DFPT Raman tensors and χ⁽²⁾ with their ground state (8 atoms, 4×4×4 k-mesh, 6×6×6 k-mesh for the density and further k-points of its own for the field's response): 12 s on 16 vCPUs (AMD EPYC).", "Together these used 4.7 vCPU-minutes."]}}